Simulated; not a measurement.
{"formula": "AgAu6Al2", "space_group": "C2/m", "property": "orbital make-up of the electronic states", "method": {"name": "r²SCAN, with Löwdin's projections of the states", "program": "our DFT code", "known_error": "In our tests on 61 crystals, our DFT code and VASP agreed within 0.05 eV on a centre and 1 point on a share nine times in ten, but another choice of orbitals often changes a share by 10 to 60% of itself, and typically moves a centre by 0.1 eV, or by 0.3 for an early metal's d and 0.7 for a metal's p."}, "notes": ["Our DFT code projects the states on free atoms' orbitals, made orthogonal by Löwdin's method, and our own script averages over energy, so counts and shares are approximate.", "A shell's centre is the mean energy of the middle 80% of its filled states, over all its element's atoms, and its marks are the means around their 10% and 90% points. Its count includes its share of the bonds, so a formally empty shell has one too.", "Energies are from the Fermi level, and states are counted down to −12 eV, or −17 for Al 3p. A shell may have gaps between its marks, so its centre is a mean and needn't be a level. Weight in a distant band can pull a mark far out, and the centre too.", "Densities of states are of both spins, and are converged to about 5%, except beside narrow peaks and in dips. Those at the Fermi level are averaged over about 0.1 eV, so beside a steep edge they take in its tail.", "These states are calculated without spin–orbit coupling, which would split Au 5d."], "caution": "Some of these results are doubtful; see the notes after them.", "values": {"filled_shells": {"Ag 4d": {"electrons_per_atom": 9.9, "centre_eV": -4.39, "lower_mark_eV": -5.9, "upper_mark_eV": -3.1}, "Au 5d": {"electrons_per_atom": 9.7, "centre_eV": -4.76, "lower_mark_eV": -6.4, "upper_mark_eV": -3.0}, "Al 3p": {"electrons_per_atom": 2.3, "centre_eV": -4.28, "lower_mark_eV": -7.5, "upper_mark_eV": -0.7}}, "states_at_the_fermi_level_per_eV_per_atom": 0.28, "mean_states_per_eV_per_atom_in_ranges_from_the_fermi_level": {"−1.5 to 0 eV": 0.29, "−0.3 to 0 eV": 0.27, "0 to 0.3 eV": 0.29, "0 to 1.5 eV": 0.29}, "shares_at_the_fermi_level_percent": {"Al 3p": 28, "Au 5d": 17, "Ag 4d": 2, "the rest": 52}, "states_at_the_fermi_level_per_eV_per_atom_of_its_element": {"Ag 4d": 0.057, "Au 5d": 0.074, "Al 3p": 0.36}}, "structure": {"cell": {"a": 12.222, "b": 4.158, "c": 8.074, "beta": 123.96}, "sites": [["Ag", "2a", 0, 0, 0], ["Au", "4i", 0.0705, 0, 0.4099], ["Au", "4i", 0.2643, 0, 0.3408], ["Au", "4i", 0.4143, 0, 0.1456], ["Al", "4i", 0.1963, 0, 0.8108]], "relaxed_in": "r²SCAN", "starting_structure": "a calculated one from the Alexandria database"}, "ground_state": {"method": "r²SCAN", "program": "our DFT code", "energy_above_hull_meV_per_atom": 85, "magnetic_order": "none"}, "notes_on_the_results": {"notes": ["Within 1.5 eV of the Fermi level the density of states, per eV and atom and averaged over about 0.1 eV, is highest (0.33) at the upper end of that range. Within 1.5 eV of the Fermi level it is lowest (0.27) at +0.80 eV.", "The rest of the states lies in shells that aren't named, such as most elements' outer s, or in no orbital, as between the atoms. At the Fermi level it is so large that the named shells are a poor description. Most metals' empty p shells aren't projected on, so their neighbours' counts and shares take in part of that weight."]}, "run_times": {"this_property": ["Our DFT code, r²SCAN single point with density of states (9 atoms, 10×10×10 k-mesh, 18×18×18 k-mesh for the density of states): 97 s on 16 vCPUs (Intel Xeon)."]}}